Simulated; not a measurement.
{"formula": "Ba2Pt3RuO12", "space_group": "R-3m", "property": "Mössbauer parameters", "of": {"nucleus": "99Ru"}, "method": {"name": "r²SCAN", "program": "dft", "known_error": "In our tests its isomer shifts missed 11 measured ones by 0.06 mm/s on average, of a range of 1.9."}, "notes": ["The parameters are for atoms at rest. Velocities are for the γ ray of 89.4 keV. The coupling is eQVzz, for the excited level's tabulated quadrupole moment Q of +231 mb (Stone, IAEA, INDC(NDS)-0833, 2021).", "The hyperfine field rests on the calculated magnetic order, leaves out its orbital and dipolar parts, which can be as large, and isn't given as a value. In our tests on two oxides, with parallel spins, it was 0.9 and 2.9 times the measured one.", "The isomer shift is against Ru metal, from the density at the nucleus by a straight line that is fitted to the measured shifts of 11 sites. Four of those are complex ions, which we calculated in salts of our own choice. We haven't compared this nucleus's calculated couplings with measured ones.", "Spin–orbit coupling is left out, which can move the gradients at and beside Pt. In our tests it moved some heavy elements' by next to nothing, and Bi's in Bi₂Se₃ by over half.", "The gradients are those of the magnetic state, whose order, uneven filling of the orbitals or slight distortion can give a site a gradient or an asymmetry that the structure's symmetry forbids.", "The gradient at Ru depends on how its open d shell is filled, which spin–orbit coupling, left out here, can change. In our tests on four salts of Fe with nearly degenerate d orbitals, the splittings were mostly 1.6 to 3 times too large.", "The remaining notes are on the crystal's structure and ground state.", "Without a U, r²SCAN can turn an insulating oxide or halide with moments into a metal.", "The magnetic orders were compared without spin–orbit coupling, which is strong on Ru, and can change which is lowest.", "r²SCAN can give a metal moments that are too large, or that the real one lacks, and can choose the wrong order."], "values": {"sites": {"Ru": {"isomer_shift_mm_per_s": 0.31, "quadrupole_coupling_mm_per_s": -0.24, "Vzz_1e21_V_per_m2": -3.04, "asymmetry": 0.03, "Vzz_axis": "along c", "contact_hyperfine_field_T": null}}}, "structure": {"cell": {"a": 7.026, "c": 17.47}, "sites": [["Ba", "6c", 0, 0, 0.3528], ["Pt", "9d", 0.5, 0, 0.5], ["Ru", "3a", 0, 0, 0], ["O", "18h", 0.13, 0.87, 0.9419], ["O", "18h", 0.1343, 0.8657, 0.2041]], "relaxed_in": "r²SCAN", "starting_structure": "a calculated one from the Alexandria database"}, "ground_state": {"method": "r²SCAN", "program": "dft", "energy_above_hull_meV_per_atom": 62, "magnetic_order": "ferromagnetic"}, "notes_on_the_results": {"notes": ["At Ru the calculation gives a contact hyperfine field of −28.8 T, counted as positive along the crystal's net spin moment.", "By Löwdin's projections, Ru's d orbitals hold 5.91 electrons, and dxy + dx²−y² − (dxz + dyz)/2 − dz² is −0.08, with z along the axis of Vzz. These counts move charge from anions to cations, so they compare only between sites with like neighbours, and to about 0.03 electron. A positive imbalance makes Vzz more positive, but uneven p orbitals, which aren't counted, often outweigh it."]}, "run_times": {"this_property": ["r²SCAN single point with electric field gradients, 2 runs (18 atoms, spin-polarised): 73 s (7×7×7 k-mesh) and 93 s (9×9×9 k-mesh) on 16 vCPUs (AMD EPYC).", "r²SCAN single point (18 atoms, 8×8×8 k-mesh, spin-polarised): 1.9 min on 16 vCPUs (AMD EPYC).", "Together these used 75 vCPU-minutes."]}}